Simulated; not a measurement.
{"formula": "ScZrSi2", "space_group": "Amm2", "property": "orbital make-up of the electronic states", "method": {"name": "r²SCAN, with Löwdin's projections of the states", "program": "our DFT code", "known_error": "In our tests on 61 crystals, our DFT code and VASP agreed within 0.05 eV on a centre and 1 point on a share nine times in ten, but another choice of orbitals often changes a share by 10 to 60% of itself, and typically moves a centre by 0.1 eV, or by 0.3 for an early metal's d and 0.7 for a metal's p."}, "notes": ["Our DFT code projects the states on free atoms' orbitals, made orthogonal by Löwdin's method, and our own script averages over energy, so counts and shares are approximate.", "A shell's centre is the mean energy of the middle 80% of its filled states, over all its element's atoms, and its marks are the means around their 10% and 90% points. Its count includes its share of the bonds, so a formally empty shell has one too.", "Energies are from the Fermi level, and states are counted down to −17 eV. A shell may have gaps between its marks, so its centre is a mean and needn't be a level. Weight in a distant band can pull a mark far out, and the centre too.", "Densities of states are of both spins, and are converged to about 5%, except beside narrow peaks and in dips. Those at the Fermi level are averaged over about 0.1 eV, so beside a steep edge they take in its tail.", "The rest of the states lies in shells that aren't named, such as most elements' outer s, or in no orbital, as between the atoms. Most metals' empty p shells aren't projected on, so their neighbours' counts and shares take in part of that weight.", "The d shell of Sc is wide enough to take in part of the neighbours' states, so its weight in the filled states and at the Fermi level can be too high."], "values": {"filled_shells": {"Sc 3d": {"electrons_per_atom": 2.0, "centre_eV": -1.88, "lower_mark_eV": -5.9, "upper_mark_eV": -0.3}, "Zr 4d": {"electrons_per_atom": 3.3, "centre_eV": -2.19, "lower_mark_eV": -6.2, "upper_mark_eV": -0.4}, "Si 3p": {"electrons_per_atom": 3.0, "centre_eV": -3.46, "lower_mark_eV": -7.1, "upper_mark_eV": -1.5}}, "states_at_the_fermi_level_per_eV_per_atom": 0.38, "mean_states_per_eV_per_atom_in_ranges_from_the_fermi_level": {"−1.5 to 0 eV": 0.53, "−0.3 to 0 eV": 0.44, "0 to 0.3 eV": 0.4, "0 to 1.5 eV": 0.45}, "shares_at_the_fermi_level_percent": {"Zr 4d": 45, "Sc 3d": 37, "Si 3p": 10, "the rest": 8}, "states_at_the_fermi_level_per_eV_per_atom_of_its_element": {"Sc 3d": 0.56, "Zr 4d": 0.69, "Si 3p": 0.077}}, "structure": {"cell": {"a": 3.724, "b": 3.858, "c": 9.92}, "sites": [["Sc", "2a", 0, 0, 0], ["Zr", "2b", 0.5, 0, 0.2826], ["Si", "2a", 0, 0, 0.7237], ["Si", "2b", 0.5, 0, 0.5626]], "relaxed_in": "r²SCAN", "starting_structure": "a calculated one from the Open Quantum Materials Database"}, "ground_state": {"method": "r²SCAN", "program": "our DFT code", "energy_above_hull_meV_per_atom": 11, "magnetic_order": "none"}, "notes_on_the_results": {"notes": ["Within 1.5 eV of the Fermi level the density of states, per eV and atom and averaged over about 0.1 eV, is highest (0.64) at −0.95 eV. It stays above half of that from −1.83 to +0.53 eV, which reaches beyond those 1.5 eV. Within 1.5 eV of the Fermi level it is lowest (0.25) at +0.70 eV."]}, "run_times": {"this_property": ["Our DFT code, r²SCAN single point with density of states (4 atoms, 10×10×10 k-mesh, 18×18×18 k-mesh for the density of states): 20 s on 16 vCPUs (AMD EPYC)."]}}